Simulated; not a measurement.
{"formula": "Na2In2SiS6", "space_group": "Cc", "property": "an insulator's quasiparticle gap, as photoemission measures it", "method": {"name": "a repeat of G₀W₀, starting from the crystal as relaxed in r²SCAN", "program": "VASP 6.6.1", "settings": {"start": "r²SCAN"}, "as_run": ["G₀W₀ was repeated only on a coarser k-mesh and with the smaller bases, with no estimate of the repeat's own error. The corrections for finer meshes and for the largest basis are our DFT code's in both results, and are unchecked."], "by_quantity": ["band gap, least direct gap: G₀W₀ from r²SCAN"], "the_first_calculation_in_general": "One step of many-body perturbation theory corrects a starting functional's band edges for screened exchange and correlation. Excitons, phonons and spin–orbit coupling, which usually lower absorption edges, are left out. Started from r²SCAN it averaged 0.1 eV above 24 simple solids' measured gaps, and started from HSE06 0.3, scattering by 0.2. From r²SCAN, shallow filled d levels left gaps too narrow, by 1.4 eV in CuCl and 0.5 in ZnO, probably partly because our basis is incomplete. Our DFT code calculates the quasiparticle levels. Our own scripts extrapolate them in plane waves and k-points, interpolate the corrections onto the crystal's denser bands, and for heavy atoms may estimate spin–orbit coupling from its effect in r²SCAN.", "caveats": ["Those differ slightly, which adds to the error of any difference between the runs, and can by itself fail a check."]}, "notes": ["VASP repeated G₀W₀ from r²SCAN on the ground state's structure, with its own PAW files, on 2 k-points. VASP also repeated the runs that extrapolate the basis, up to a cutoff of 165 eV in the screening, on a coarse mesh. The corrections for finer meshes and higher cutoffs are our DFT code's."], "caution": "Some of these results are doubtful; see the notes after them.", "values": {"band_gap_by_G₀W₀_from_r²SCAN_in_eV": 4.2, "least_direct_gap_by_G₀W₀_from_r²SCAN_in_eV": 4.2, "excess_of_the_least_direct_gap_over_the_band_gap_by_G₀W₀_from_r²SCAN_in_eV": 0}, "structure": {"cell": {"a": 12.023, "b": 7.901, "c": 12.318, "beta": 108.26}, "sites": [["Na", "4a", 0, 0.0718, 0], ["Na", "4a", 0.2199, 0.2915, 0.6811], ["In", "4a", 0.0433, 0.4116, 0.3175], ["In", "4a", 0.3606, 0.0524, 0.0157], ["Si", "4a", 0.2978, 0.2176, 0.2592], ["S", "4a", 0.0235, 0.279, 0.4901], ["S", "4a", 0.2235, 0.0071, 0.3188], ["S", "4a", 0.2243, 0.2354, 0.079], ["S", "4a", 0.256, 0.4432, 0.3359], ["S", "4a", 0.421, 0.2045, 0.6333], ["S", "4a", 0.4841, 0.2181, 0.3083]], "relaxed_in": "r²SCAN", "starting_structure": "a measured one from the Crystallography Open Database"}, "notes_on_the_results": {"notes": ["Band gap by G₀W₀: 4.20 eV with VASP's runs in place of those of our DFT code, against 4.17 from our DFT code alone.", "G₀W₀ was repeated only on a coarser k-mesh and with the smaller bases, with no estimate of the repeat's own error. The corrections for finer meshes and for the largest basis are our DFT code's in both results, and are unchecked."]}, "run_times": {"this_calculation": ["VASP, G₀W₀@r²SCAN quasiparticle energies with their ground state (22 atoms, 2 k-points, 1,360 bands, 100 eV screening cutoff): 33 min on 16 vCPUs (AMD EPYC).", "VASP, G₀W₀@r²SCAN quasiparticle energies with their ground state, 2 runs (22 atoms, 2 k-points): 28 min (1,440 bands, 105 eV screening cutoff) and 32 min (2,760 bands, 165 eV screening cutoff) on 60 vCPUs.", "Together these used 69 vCPU-hours."]}}